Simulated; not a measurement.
{"formula": "KHg(CN)2Cl·H2O", "space_group": "Pnma", "property": "phonon spectrum", "method": {"name": "harmonic phonons by finite displacements in r²SCAN+rVV10", "program": "The DFT code for the forces and phonopy 4.13 for the interpolation, with our own scripts for the force constants and sums", "known_error": "In our tests of r²SCAN on insulators without moments, the highest optical frequency at Γ, without any longitudinal shift, was typically 1.3% from the measured one (91 crystals) and the entropy at 298 K 1.2% (62), with nine in ten within about 6 and 4%, but one soft polar mode was 30% too low."}, "notes": ["The force constants are from frozen waves at 8 distinct wavevectors, on a superlattice that is at least 8 Å across.", "The LO–TO splitting is from Born charges and ε∞ found by perturbation theory with r²SCAN.", "The optical frequencies at Γ are without the shift of the longitudinal modes.", "The sums over the modes are given whether or not the crystal survives to each temperature, and leave out anharmonicity and thermal expansion.", "An instability between the calculated wavevectors could be missed, as could a weak one to a uniform strain.", "The Debye temperature is that of a Debye spectrum with the same mean frequency, and can lie far from the usual one, which rests on the sound waves.", "The dispersion's lines are in the reciprocal axes of the conventional cell, and run from Γ up to the wave that doubles the primitive cell. A point with * is interpolated, which is least sure for the lowest branches, and can make a real mode imaginary. At ζ = 0 the longitudinal modes have their shift for that direction. On a superlattice under 10 Å across, a low mode with * can be off by half or more, as one was in our test of HfVGe. Only the lowest and the highest modes are listed, and … stands for the rest.", "Wavevectors q are in the reciprocal axes of the conventional cell.", "The values leave out spin–orbit coupling.", "The remaining notes are on the crystal's structure and ground state.", "The gap in r²SCAN+rVV10 is typically 20 to 30% too narrow, by our tests.", "With spin–orbit coupling a gap in r²SCAN+rVV10 is usually too narrow, so it needn't be nearer the real one than the gap without."], "caution": "Some of these results are doubtful; see the notes after them.", "values": {"has_imaginary_modes": null, "highest_frequency_cm-1": 3798, "optical_frequencies_at_gamma_cm-1": [20, 21, 25, 29, 36, 37, 40, 40, 42, 43, 44, 46, 60, 63, 65, 67, 68, 75, 80, 86, 87, 88, 89, 90, 94, 94, 95, 98, 99, 107, 110, 110, 112, 116, 119, 132, 134, 134, 134, 136, 137, 139, 141, 147, 158, 159, 161, 164, 164, 165, 167, 173, 179, 189, 189, 192, 193, 237, 239, 242, 242, 285, 285, 287, 287, 292, 293, 296, 298, 344, 345, 346, 347, 350, 351, 355, 357, 379, 380, 382, 384, 384, 395, 400, 400, 407, 407, 408, 414, 425, 429, 429, 432, 578, 578, 578, 579, 1632, 1632, 1635, 1640, 2236, 2236, 2236, 2237, 2248, 2248, 2248, 2248, 3529, 3533, 3537, 3538, 3796, 3796, 3797, 3797], "highest_longitudinal_frequency_at_gamma_cm-1": 3798, "frequencies_at_zone_boundary_cm-1": {"q = (0, 0, 1/2)": [11, 11, 12, 12, 26, 26, 36, 36, 36, 36, 37, 37, 43, 43, 52, 52, 66, 66, 71, 71, 73, 73, 83, 83, 86, 86, 93, 93, 97, 97, 104, 104, 109, 109, 110, 110, 126, 126, 134, 134, 134, 134, 137, 137, 140, 140, 150, 150, 160, 160, 164, 164, 171, 171, 174, 174, 189, 189, 192, 192, 238, 238, 242, 242, 284, 284, 288, 288, 292, 292, 297, 297, 344, 344, 347, 347, 350, 350, 356, 356, 378, 378, 383, 383, 392, 392, 400, 400, 406, 406, 423, 423, 426, 426, 433, 433, 578, 578, 579, 579, 1632, 1632, 1640, 1640, 2236, 2236, 2237, 2237, 2248, 2248, 2248, 2248, 3534, 3534, 3540, 3540, 3796, 3796, 3797, 3797], "q = (0, 1/2, 1/2)": [11, 11, 27, 27, 34, 34, 36, 36, 40, 40, 42, 42, 51, 51, 59, 59, 66, 66, 74, 74, 78, 78, 84, 84, 87, 87, 93, 93, 102, 102, 110, 110, 120, 120, 121, 121, 131, 131, 132, 132, 137, 137, 142, 142, 146, 146, 157, 157, 157, 157, 159, 159, 161, 161, 162, 162, 193, 193, 194, 194, 238, 238, 238, 238, 289, 289, 290, 290, 290, 290, 293, 293, 349, 349, 351, 351, 351, 351, 352, 352, 378, 378, 380, 380, 396, 396, 398, 398, 422, 422, 422, 422, 458, 458, 460, 460, 616, 616, 618, 618, 1630, 1630, 1631, 1631, 2235, 2235, 2236, 2236, 2247, 2247, 2247, 2247, 3525, 3525, 3525, 3525, 3795, 3795, 3795, 3795], "q = (0, 1/2, 0)": [12, 12, 29, 29, 31, 31, 35, 35, 42, 42, 46, 46, 48, 48, 59, 59, 66, 66, 75, 75, 75, 75, 84, 84, 88, 88, 94, 94, 106, 106, 109, 109, 116, 116, 121, 121, 129, 129, 133, 133, 142, 142, 142, 142, 144, 144, 156, 156, 156, 156, 159, 159, 162, 162, 163, 163, 193, 193, 193, 193, 238, 238, 239, 239, 289, 289, 289, 289, 292, 292, 293, 293, 348, 348, 350, 350, 352, 352, 352, 352, 377, 377, 380, 380, 396, 396, 398, 398, 422, 422, 422, 422, 458, 458, 460, 460, 616, 616, 618, 618, 1630, 1630, 1631, 1631, 2235, 2235, 2236, 2236, 2247, 2247, 2247, 2247, 3525, 3525, 3525, 3525, 3795, 3795, 3795, 3795], "q = (1/2, 0, 0)": [24, 24, 29, 29, 31, 31, 36, 36, 40, 40, 43, 43, 48, 48, 54, 54, 56, 56, 66, 66, 82, 82, 85, 85, 89, 89, 95, 95, 99, 99, 114, 114, 116, 116, 116, 116, 126, 126, 133, 133, 137, 137, 139, 139, 140, 140, 150, 150, 153, 153, 163, 163, 173, 173, 186, 186, 190, 190, 191, 191, 236, 236, 245, 245, 286, 286, 286, 286, 294, 294, 295, 295, 345, 345, 346, 346, 353, 353, 354, 354, 380, 380, 383, 383, 389, 389, 399, 399, 404, 404, 410, 410, 423, 423, 432, 432, 578, 578, 578, 578, 1633, 1633, 1638, 1638, 2236, 2236, 2236, 2236, 2248, 2248, 2248, 2248, 3531, 3531, 3535, 3535, 3797, 3797, 3797, 3797], "q = (1/2, 0, 1/2)": [26, 26, 28, 28, 30, 30, 30, 30, 44, 44, 47, 47, 48, 48, 53, 53, 58, 58, 63, 63, 78, 78, 82, 82, 89, 89, 99, 99, 107, 107, 108, 108, 115, 115, 116, 116, 126, 126, 132, 132, 138, 138, 139, 139, 144, 144, 147, 147, 157, 157, 159, 159, 178, 178, 181, 181, 190, 190, 191, 191, 236, 236, 245, 245, 284, 284, 287, 287, 294, 294, 296, 296, 344, 344, 347, 347, 353, 353, 354, 354, 379, 379, 384, 384, 389, 389, 400, 400, 406, 406, 407, 407, 425, 425, 432, 432, 578, 578, 578, 578, 1633, 1633, 1638, 1638, 2236, 2236, 2236, 2236, 2248, 2248, 2248, 2248, 3532, 3532, 3534, 3534, 3797, 3797, 3798, 3798], "q = (1/2, 1/2, 0)": [28, 28, 28, 28, 35, 35, 35, 35, 45, 45, 45, 45, 54, 54, 54, 54, 72, 72, 72, 72, 85, 85, 85, 85, 99, 99, 99, 99, 112, 112, 112, 112, 119, 119, 119, 119, 128, 128, 128, 128, 137, 137, 137, 137, 151, 151, 151, 151, 155, 155, 155, 155, 163, 163, 163, 163, 193, 193, 193, 193, 238, 238, 238, 238, 290, 290, 290, 290, 292, 292, 292, 292, 350, 350, 350, 350, 352, 352, 352, 352, 379, 379, 379, 379, 398, 398, 398, 398, 422, 422, 422, 422, 460, 460, 460, 460, 616, 616, 616, 616, 1630, 1630, 1630, 1630, 2236, 2236, 2236, 2236, 2247, 2247, 2247, 2247, 3525, 3525, 3525, 3525, 3795, 3795, 3795, 3795], "q = (1/2, 1/2, 1/2)": [28, 28, 28, 28, 35, 35, 35, 35, 47, 47, 47, 47, 51, 51, 51, 51, 73, 73, 73, 73, 85, 85, 85, 85, 98, 98, 98, 98, 112, 112, 112, 112, 119, 119, 119, 119, 129, 129, 129, 129, 137, 137, 137, 137, 149, 149, 149, 149, 157, 157, 157, 157, 162, 162, 162, 162, 193, 193, 193, 193, 238, 238, 238, 238, 290, 290, 290, 290, 292, 292, 292, 292, 350, 350, 350, 350, 351, 351, 351, 351, 378, 378, 378, 378, 397, 397, 397, 397, 422, 422, 422, 422, 460, 460, 460, 460, 616, 616, 616, 616, 1631, 1631, 1631, 1631, 2236, 2236, 2236, 2236, 2247, 2247, 2247, 2247, 3525, 3525, 3525, 3525, 3795, 3795, 3795, 3795]}, "dispersion_cm-1": {"(ζ, 0, 0)": {"ζ = 0": [0, 0, 0, 20, 21, 25, 29, 36, 37, 40, 41, 42, 43, 46, 52, 60, 63, "…", 3538, 3796, 3797, 3797, 3798], "ζ = 1/4*": [12, 18, 25, 26, 29, 31, 33, 34, 35, 35, 40, 42, 45, 50, 54, "…", 3537, 3796, 3797, 3797, 3798], "ζ = 1/2": [24, 24, 29, 29, 31, 31, 36, 36, 40, 40, 43, 43, 49, 49, 54, 54, 56, 56, 66, 66, 82, 82, 85, 85, 89, 89, 95, 95, 99, 99, "…", 2248, 2248, 3531, 3531, 3535, 3535, 3797, 3797, 3797, 3797]}, "(0, ζ, 0)": {"ζ = 0": [0, 0, 0, 20, 21, 25, 29, 36, 37, 40, 40, 42, 44, 46, 48, 60, 63, "…", 3537, 3538, 3796, 3796, 3797, 3797], "ζ = 1/4*": [23, 24, 30, 30, 33, 36, 39, 41, 41, 42, 43, 48, 52, 53, 55, 57, "…", 3529, 3530, 3795, 3795, 3796, 3796], "ζ = 1/2": [12, 12, 29, 29, 31, 31, 35, 35, 42, 42, 46, 46, 48, 48, 59, 59, 66, 66, 75, 75, 75, 75, 84, 84, 88, 88, 94, 94, 106, 106, "…", 2247, 2247, 2247, 2247, 3525, 3525, 3525, 3525, 3795, 3795, 3795, 3795]}, "(0, 0, ζ)": {"ζ = 0": [0, 0, 0, 20, 21, 25, 29, 36, 37, 40, 40, 42, 43, 44, 46, 60, 63, "…", 3542, 3796, 3797, 3797, 3797], "ζ = 1/4*": [5, 6, 13, 16, 17, 30, 32, 36, 37, 37, 39, 41, 41, 44, 47, "…", 3541, 3796, 3797, 3797, 3797], "ζ = 1/2": [11, 11, 12, 12, 26, 26, 36, 36, 36, 36, 37, 37, 43, 43, 52, 52, 66, 66, 71, 71, 73, 73, 83, 83, 86, 86, 93, 93, 97, 97, "…", 2248, 2248, 3534, 3534, 3540, 3540, 3796, 3796, 3797, 3797]}}, "density_of_states": {"bin_width_cm-1": 200, "percent_of_modes": [50, 23, 9, 2, 0, 0, 0, 0, 3, 0, 0, 7, 0, 0, 0, 0, 0, 3, 3]}, "mean_frequency_cm-1": 625, "mean_frequency_by_element_cm-1": {"K": 113, "Hg": 71, "C": 664, "O": 344, "N": 499, "H": 1638, "Cl": 122}, "debye_temperature_of_the_mean_frequency_K": 1199, "widest_gap_cm-1": 1277, "branch_groups": [{"branches": 60, "range_cm-1": [0, 209], "kinetic_energy_percent": {"N": 22, "Cl": 19, "K": 19, "Hg": 19, "O": 14}}, {"branches": 4, "range_cm-1": [236, 245], "kinetic_energy_percent": {"O": 64, "K": 15}}, {"branches": 8, "range_cm-1": [284, 298], "kinetic_energy_percent": {"C": 74, "N": 25}}, {"branches": 8, "range_cm-1": [344, 357], "kinetic_energy_percent": {"C": 82, "N": 13}}, {"branches": 16, "range_cm-1": [377, 460], "kinetic_energy_percent": {"H": 45, "N": 27, "C": 20}}, {"branches": 4, "range_cm-1": [578, 618], "kinetic_energy_percent": {"H": 96}}, {"branches": 4, "range_cm-1": [1630, 1641], "kinetic_energy_percent": {"H": 93}}, {"branches": 4, "range_cm-1": [2235, 2237], "kinetic_energy_percent": {"C": 57, "N": 43}}, {"branches": 4, "range_cm-1": [2247, 2248], "kinetic_energy_percent": {"C": 57, "N": 43}}, {"branches": 4, "range_cm-1": [3525, 3542], "kinetic_energy_percent": {"H": 95}}, {"branches": 4, "range_cm-1": [3795, 3798], "kinetic_energy_percent": {"H": 94}}], "zero_point_energy_meV_per_atom": 116.3, "vibrational_free_energy_meV_per_atom": {"50 K": 115, "100 K": 111, "200 K": 94, "298 K": 69, "600 K": -42, "1000 K": -239}, "vibrational_entropy_J_per_K_mol_atoms": {"50 K": 4.8, "100 K": 11.1, "200 K": 20.9, "298 K": 27.9, "600 K": 41.7, "1000 K": 52.6}, "isochoric_heat_capacity_J_per_K_mol_atoms": {"50 K": 6.6, "100 K": 11.6, "200 K": 16.5, "298 K": 18.5, "600 K": 20.6, "1000 K": 22.1}, "isochoric_specific_heat_at_298_K_J_per_g_K": 0.536, "mean_on_site_force_constant_N_per_m": {"K": 38, "Hg": 176, "C": 732, "O": 569, "N": 635, "H": 282, "Cl": 37}, "rms_displacement_along_one_axis_at_298_K_Å": null, "rms_displacement_along_one_axis_at_0_K_Å": null, "rms_displacement_by_axis_at_298_K_Å": null}, "structure": {"cell": {"a": 8.884, "b": 4.156, "c": 18.402}, "sites": [["K", "4c", 0.2162, 0.25, 0.0192], ["Hg", "4c", 0.0199, 0.25, 0.746], ["C", "4c", 0.0468, 0.25, 0.6357], ["C", "4c", 0.4888, 0.25, 0.6441], ["O", "4c", 0.2249, 0.25, 0.4286], ["N", "4c", 0.0635, 0.25, 0.5733], ["N", "4c", 0.4675, 0.25, 0.582], ["H", "4c", 0.1172, 0.25, 0.4349], ["H", "4c", 0.239, 0.25, 0.376], ["Cl", "4c", 0.2343, 0.25, 0.2573]], "relaxed_in": "r²SCAN+rVV10", "starting_structure": "a calculated one from the Materials Cloud three-dimensional crystals database, as copied in the data set Massive Atomic Diversity"}, "ground_state": {"method": "r²SCAN+rVV10", "program": "dft", "energy_above_hull_meV_per_atom": 298, "magnetic_order": "none"}, "notes_on_the_results": {"notes": ["The mode of 11 cm⁻¹ at q = (0, 1/2, 1/2) is within the calculation's noise of zero, and so might be imaginary.", "The zone's boundary is listed only where a wave doubles the cell. The softest mode there has 58% of its kinetic energy on Hg and 12% on K, and moves the atoms mostly along b.", "A mode at Γ or on the zone's boundary is too soft, beside the calculation's noise, to be sure of its frequency or that it's real, so the displacements are unsettled and may be far off, and the sums at 50 to 200 K are less sure than the rest."]}, "run_times": {"this_property": ["r²SCAN+rVV10 single point, 162 runs: from 25 s (40 atoms, 48 k-points) to 2.4 min (80 atoms, 24 k-points) on 16 vCPUs (Intel Xeon), summing to 3.0 h.", "r²SCAN DFPT permittivity and Born charges with their ground state (40 atoms, 18 k-points, further k-points of its own for the field's response): 73 s on 16 vCPUs (Intel Xeon).", "phonopy, phonon spectrum and thermal properties from given force constants (40 atoms): 18 s on 4 vCPUs (Intel Xeon).", "phonopy, phonon density of states from given force constants (40 atoms): 3 s on 4 vCPUs (Intel Xeon).", "phonopy, phonon dispersion from given force constants (40 atoms): 3 s on 4 vCPUs (Intel Xeon).", "Together these used 49 vCPU-hours."]}}